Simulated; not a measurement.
{"material": "amorphous SiO₂/largely crystalline HfO₂ with an oxide layer of 50% Dy and 50% Lu", "family": "dipole layers between amorphous silica and largely crystalline hafnia", "design": {"dopant": "Lu", "codopant": "Dy", "share": 50}, "added_cations_1e14_per_cm2": {"Dy": 3.63, "Lu": 3.63}, "method": "Learned potentials made this structure. NEP89 quenched the two films, and PET-MAD relaxed them, and then, with every mass set to 25 u, melted the middle of the stack at 5000 K, held it at 3200 K for 4.5 ps, cooled it to 1400 K in 9 ps and then to 100 K, and relaxed it. r²SCAN in our DFT code at 500 eV (PAW, Γ point, dipole correction) then relaxed it for up to 12 steps, towards 0.12 eV/Å. Atoms tagged 0 stayed where the potentials put them, and those tagged 2 moved as one body. The undoped stacks' and crystalline oxides' values were calculated beforehand in our DFT code, with the same PAW files. A threshold shift is the vacuum step of a blank, which is the same stack with a layer of HfO₂, less this stack's. The learned potential is poor for open 4f shells, so it melted Y in place of Dy, and only the DFT relaxation tells the two apart. There Dy is trivalent, with its 4f electrons held in the core, so their levels are left out of the gap.", "check_against_measurements": "This method missed its check: for six elements, differences between mean shifts were 0.32 V off, where 0.25 was allowed and predicting no change gives 0.44. That supports a large change's direction, and not its size. The other quantities are unchecked. Measured with Dy alone, in other stacks: about −0.25 V from a 1 nm cap, of which an unknown share reached the interface (Van Elshocht et al., Journal of Vacuum Science and Technology B 27, 209, 2009). No measured shift was compared for Lu.", "limits": "There is no silicon channel, gate metal or fixed charge, and the layer was put at the interface by hand. The potentials have no explicit long-range electrostatics. PET-MAD's energies favour large dipoles more than r²SCAN's do, so it probably exaggerates differences between layers. The slab's free faces can set its gap. The melt's height is fixed by an assumed volume for each oxide, which the added thickness mostly repeats.", "note": "This is one small glass. Its step scatters from glass to glass by 0.6 to 1.2 V, depending on the layer, so only the mean of many is a prediction. A state's shares are as our DFT code divides it among the atoms, and another division would give other shares.", "caution": "Some of these results are doubtful; see the notes after them.", "zero_of_the_shifts": "The blank only adds HfO₂ to HfO₂, which should shift nothing, yet its vacuum step lies 0.26 ± 0.05 V from that of the stack with no layer, for an unknown cause. So the zero of these shifts is unsure by about that much, and those from the blank were mostly more negative than the measured ones.", "threshold_shift_of_all_cells_V": {"mean": -0.386, "standard_error": 0.072, "cells": 128, "mean_from_the_stack_with_no_layer": -0.121}, "r2SCAN": {"vacuum_step_hafnia_less_silica_eV": -1.379, "slab_gap_eV": 4.104, "highest_filled_state_shares": {"O": 0.88, "Si": 0.01, "Hf": 0.03, "Lu": 0.08, "Dy": 0.0}, "lowest_empty_state_shares": {"O": 0.5, "Si": 0.02, "Hf": 0.29, "Lu": 0.01, "Dy": 0.18}, "threshold_shift_V": -0.171, "largest_force_left_eV_per_angstrom": 0.08, "dopants": {"Dy": {"effective_coordination_number": 5.57, "oxygen_bond_angstrom": 2.274, "share_of_its_oxygens_on_Si": 0.53, "share_of_its_oxygens_on_Hf": 0.53}, "Lu": {"effective_coordination_number": 5.59, "oxygen_bond_angstrom": 2.215, "share_of_its_oxygens_on_Si": 0.73, "share_of_its_oxygens_on_Hf": 0.36}}, "Si_O_Si_bridges": 40, "oxygens_on_one_Si": 16, "O_O_bonds": 0}, "structure_from_the_learned_potentials": {"cell_angstrom": [10.5, 10.5, 29.0], "elements": "O O Si O O O O O O O Si O O O Si Si O O Si Si O O Si Si O O Si O Si Si O Si Si Si Si Si O Si Si O Si O Si O O O O O Si O O O O O O Si O O O O O O O Si O O Si O O O O O Hf O O Hf O O O O O Hf Hf Hf O Hf O O O O Hf O O O Hf O O Hf Hf O O O O O O O Hf O O O Hf Hf Hf O O O O O O O O Hf O O O Hf Hf Hf O Hf O Hf O O Hf O O O O Hf Hf Hf O O O O Lu O Lu Dy O O Dy O Dy O O O O Lu O Lu Dy O", "tags": "01011101001011010000100101111100011100000000010100001111011111011111100021121221221111222221221111221121121221112112212122112112122221121122122111111111111111111111", "positions_angstrom": [[8.918, 8.432, 8.311], [7.578, 6.595, 16.257], [9.775, 1.052, 7.078], [4.206, 8.614, 12.413], [8.656, 9.702, 10.521], [1.964, 8.042, 11.499], [4.837, 8.443, 7.909], [10.476, 7.169, 13.161], [6.283, 1.078, 8.525], [0.777, 1.049, 6.49], [5.829, 8.676, 12.46], [5.702, 6.305, 5.481], [0.673, 9.683, 9.697], [4.798, 6.802, 9.886], [7.134, 6.383, 6.353], [0.932, 0.492, 12.472], [3.78, 4.45, 5.226], [2.109, 9.531, 5.365], [1.842, 8.138, 6.207], [5.511, 2.351, 7.879], [6.314, 7.062, 11.915], [2.535, 3.349, 7.18], [4.111, 5.93, 5.877], [7.998, 4.191, 10.426], [6.579, 3.515, 7.657], [10.38, 10.012, 13.109], [0.676, 0.837, 9.706], [10.279, 6.245, 15.58], [0.06, 7.613, 14.832], [9.706, 8.826, 9.734], [4.159, 5.885, 7.5], [8.142, 3.76, 7.379], [2.794, 3.078, 8.749], [1.628, 3.108, 13.677], [2.672, 4.662, 11.356], [0.725, 7.07, 11.687], [8.94, 2.442, 6.778], [2.239, 0.499, 6.063], [9.228, 8.556, 6.721], [8.087, 7.658, 5.951], [5.133, 6.892, 8.344], [8.111, 5.044, 6.354], [3.501, 2.99, 5.915], [4.367, 2.756, 8.948], [4.866, 2.257, 6.405], [1.401, 5.616, 11.612], [2.849, 6.98, 5.558], [4.153, 5.259, 11.748], [3.508, 9.333, 8.239], [3.264, 0.193, 7.345], [6.653, 6.576, 7.895], [2.259, 8.384, 7.776], [10.099, 7.452, 10.574], [2.515, 3.392, 12.358], [2.29, 3.35, 15.106], [7.19, 5.088, 15.708], [0.204, 7.961, 6.263], [2.502, 4.266, 9.796], [6.465, 4.825, 10.427], [7.715, 5.055, 14.126], [8.368, 4.243, 16.565], [2.412, 0.018, 12.01], [8.663, 4.085, 8.89], [3.068, 9.184, 11.382], [3.52, 9.539, 9.859], [8.747, 5.042, 11.603], [5.462, 5.917, 11.047], [1.897, 1.764, 9.201], [0.314, 1.353, 11.215], [9.102, 10.183, 6.468], [2.8, 1.732, 5.133], [9.939, 0.973, 8.697], [10.321, 7.953, 23.441], [4.986, 10.397, 20.145], [8.604, 5.092, 20.139], [6.821, 2.705, 23.443], [3.076, 7.593, 18.171], [1.574, 3.998, 23.815], [3.321, 1.23, 22.054], [4.977, 7.869, 19.935], [10.319, 9.204, 21.857], [3.321, 2.704, 23.441], [5.067, 0.931, 18.051], [10.406, 9.184, 19.585], [0.35, 10.197, 17.882], [8.518, 6.058, 18.092], [8.571, 1.559, 23.867], [3.321, 6.481, 22.055], [6.822, 6.48, 22.055], [8.569, 9.248, 23.815], [8.571, 5.368, 22.342], [10.312, 4.957, 18.182], [10.322, 6.482, 22.051], [1.57, 1.557, 23.865], [1.606, 1.208, 18.433], [10.049, 7.466, 18.478], [1.548, 10.485, 20.179], [10.242, 3.675, 19.713], [3.321, 7.954, 23.442], [5.071, 1.558, 23.867], [8.553, 2.639, 19.244], [7.261, 7.533, 18.749], [10.32, 1.231, 22.055], [5.083, 2.511, 19.754], [6.534, 10.079, 18.122], [5.072, 6.808, 23.867], [5.191, 6.554, 18.452], [6.82, 9.203, 21.859], [10.32, 3.955, 21.861], [3.166, 10.268, 18.142], [6.712, 9.136, 19.805], [8.433, 2.084, 17.07], [6.822, 7.953, 23.442], [1.497, 7.934, 20.033], [5.163, 7.642, 16.74], [5.067, 3.998, 23.816], [8.568, 4.0, 23.817], [6.212, 9.971, 11.642], [6.821, 1.231, 22.055], [3.292, 2.396, 17.844], [8.573, 6.807, 23.867], [5.071, 0.117, 22.342], [6.669, 5.087, 18.316], [1.543, 2.638, 19.861], [3.321, 3.954, 21.857], [3.455, 3.709, 19.763], [6.742, 3.673, 19.703], [1.57, 0.118, 22.34], [0.284, 4.002, 13.727], [5.071, 5.368, 22.343], [5.07, 9.248, 23.815], [8.57, 0.119, 22.342], [6.821, 3.953, 21.859], [1.625, 5.151, 20.119], [3.235, 8.978, 19.777], [1.569, 9.248, 23.813], [9.149, 2.206, 15.084], [5.122, 5.056, 20.324], [3.321, 9.202, 21.858], [10.321, 2.704, 23.443], [1.41, 6.387, 18.536], [1.57, 5.368, 22.343], [1.57, 6.808, 23.867], [6.493, 2.316, 17.584], [1.277, 8.589, 15.296], [9.132, 8.446, 14.89], [7.252, 0.673, 10.324], [1.207, 1.526, 13.719], [3.729, 4.09, 16.433], [3.415, 8.862, 16.358], [6.6, 8.477, 13.877], [4.904, 10.439, 16.21], [8.826, 3.357, 13.172], [5.657, 4.642, 15.744], [6.911, 8.957, 16.153], [3.847, 5.02, 18.312], [1.972, 5.382, 16.811], [8.364, 0.188, 16.456], [8.594, 9.964, 20.165], [8.188, 6.935, 13.243], [0.098, 2.387, 17.551], [0.318, 4.27, 16.054], [10.132, 0.008, 15.242], [7.9, 2.665, 11.09]]}, "structure_after_r2SCAN": {"cell_angstrom": [10.5, 10.5, 29.0], "elements": "O O Si O O O O O O O Si O O O Si Si O O Si Si O O Si Si O O Si O Si Si O Si Si Si Si Si O Si Si O Si O Si O O O O O Si O O O O O O Si O O O O O O O Si O O Si O O O O O Hf O O Hf O O O O O Hf Hf Hf O Hf O O O O Hf O O O Hf O O Hf Hf O O O O O O O Hf O O O Hf Hf Hf O O O O O O O O Hf O O O Hf Hf Hf O Hf O Hf O O Hf O O O O Hf Hf Hf O O O O Lu O Lu Dy O O Dy O Dy O O O O Lu O Lu Dy O", "tags": "01011101001011010000100101111100011100000000010100001111011111011111100021121221221111222221221111221121121221112112212122112112122221121122122111111111111111111111", "positions_angstrom": [[8.918, 8.432, 8.311], [7.467, 6.488, 15.785], [9.775, 1.052, 7.078], [4.222, 8.578, 12.411], [8.773, 9.627, 10.564], [2.011, 7.939, 11.422], [4.837, 8.443, 7.909], [10.389, 7.239, 12.983], [6.283, 1.078, 8.525], [0.777, 1.049, 6.49], [5.854, 8.573, 12.386], [5.702, 6.305, 5.481], [0.719, 9.669, 9.639], [4.816, 6.777, 9.891], [7.134, 6.383, 6.353], [0.891, 0.382, 12.432], [3.78, 4.45, 5.226], [2.109, 9.531, 5.365], [1.842, 8.138, 6.207], [5.511, 2.351, 7.879], [6.281, 6.938, 11.957], [2.535, 3.349, 7.18], [4.111, 5.93, 5.877], [7.97, 4.138, 10.392], [6.579, 3.515, 7.657], [10.308, 9.947, 13.067], [0.69, 0.816, 9.685], [10.034, 6.155, 15.178], [0.017, 7.595, 14.647], [9.775, 8.776, 9.698], [4.159, 5.885, 7.5], [8.142, 3.76, 7.379], [2.794, 3.078, 8.749], [1.558, 2.982, 13.521], [2.653, 4.61, 11.328], [0.728, 7.011, 11.584], [8.94, 2.442, 6.778], [2.239, 0.499, 6.063], [9.228, 8.556, 6.721], [8.087, 7.658, 5.951], [5.133, 6.892, 8.344], [8.111, 5.044, 6.354], [3.501, 2.99, 5.915], [4.367, 2.756, 8.948], [4.866, 2.257, 6.405], [1.394, 5.549, 11.657], [2.849, 6.98, 5.558], [4.131, 5.193, 11.734], [3.508, 9.333, 8.239], [3.264, 0.193, 7.345], [6.653, 6.576, 7.895], [2.259, 8.384, 7.776], [10.216, 7.341, 10.366], [2.512, 3.276, 12.254], [2.138, 3.268, 14.976], [7.052, 4.916, 15.513], [0.204, 7.961, 6.263], [2.483, 4.292, 9.752], [6.435, 4.753, 10.394], [7.541, 4.706, 13.957], [8.273, 4.201, 16.418], [2.379, -0.092, 12.011], [8.663, 4.085, 8.89], [3.083, 9.114, 11.36], [3.533, 9.531, 9.855], [8.739, 4.925, 11.576], [5.448, 5.841, 11.036], [1.904, 1.766, 9.208], [0.308, 1.298, 11.199], [9.102, 10.183, 6.468], [2.8, 1.732, 5.133], [9.939, 0.973, 8.697], [10.24, 7.929, 23.118], [4.91, 10.376, 19.857], [8.542, 5.147, 19.782], [6.74, 2.681, 23.12], [3.033, 7.654, 17.845], [1.493, 3.974, 23.492], [3.24, 1.206, 21.731], [4.941, 7.853, 19.604], [10.238, 9.18, 21.534], [3.24, 2.68, 23.118], [4.975, 0.964, 17.747], [10.35, 9.161, 19.254], [0.337, 10.207, 17.551], [8.47, 6.042, 17.814], [8.49, 1.535, 23.545], [3.24, 6.457, 21.733], [6.741, 6.456, 21.732], [8.489, 9.224, 23.492], [8.49, 5.344, 22.02], [10.282, 4.984, 17.875], [10.241, 6.458, 21.729], [1.489, 1.533, 23.543], [1.562, 1.228, 18.19], [10.003, 7.472, 18.137], [1.471, 10.463, 19.866], [10.205, 3.68, 19.405], [3.24, 7.93, 23.12], [4.99, 1.534, 23.544], [8.48, 2.642, 19.077], [7.231, 7.632, 18.247], [10.24, 1.207, 21.732], [4.959, 2.514, 19.499], [6.393, 10.094, 17.832], [4.991, 6.784, 23.544], [5.074, 6.574, 18.103], [6.739, 9.179, 21.536], [10.239, 3.931, 21.538], [3.113, 10.307, 17.859], [6.646, 9.127, 19.474], [8.393, 2.048, 16.935], [6.742, 7.929, 23.119], [1.445, 7.923, 19.702], [5.099, 7.664, 16.412], [4.986, 3.974, 23.493], [8.487, 3.976, 23.494], [6.231, 9.801, 11.468], [6.74, 1.207, 21.733], [3.188, 2.46, 17.592], [8.492, 6.783, 23.545], [4.99, 0.093, 22.02], [6.575, 5.157, 18.02], [1.485, 2.616, 19.642], [3.24, 3.93, 21.535], [3.354, 3.721, 19.481], [6.624, 3.652, 19.362], [1.489, 0.094, 22.017], [0.209, 3.855, 13.489], [4.99, 5.344, 22.02], [4.989, 9.224, 23.493], [8.489, 0.095, 22.02], [6.74, 3.929, 21.537], [1.519, 5.138, 19.817], [3.189, 8.986, 19.459], [1.488, 9.224, 23.491], [9.175, 2.161, 15.001], [5.034, 5.041, 19.994], [3.24, 9.178, 21.535], [10.24, 2.68, 23.12], [1.392, 6.389, 18.213], [1.489, 5.344, 22.02], [1.489, 6.784, 23.545], [6.456, 2.369, 17.459], [1.282, 8.466, 15.136], [9.138, 8.463, 14.909], [7.326, 0.566, 10.242], [1.204, 1.399, 13.677], [3.548, 4.156, 16.183], [3.394, 8.923, 16.026], [6.641, 8.475, 13.794], [4.793, 10.585, 15.927], [8.755, 3.155, 13.012], [5.506, 4.555, 15.596], [6.96, 8.869, 16.004], [3.611, 5.127, 18.06], [1.831, 5.493, 16.398], [8.31, 0.17, 16.354], [8.53, 9.932, 19.821], [8.131, 6.742, 13.457], [0.01, 2.424, 17.432], [0.187, 4.232, 15.777], [10.124, -0.025, 15.21], [7.858, 2.58, 10.988]]}, "notes_on_the_results": {"known_limit": "Where our DFT code holds a lanthanide's 4f shell in the core, it uses pslibrary's PAW files with an added f projector. That projector was set by agreement with VASP, so a repeat in VASP isn't wholly independent. "}, "run_times": ["melt and quench of 2 cells with the learned potential PET-MAD, 64 runs (164 atoms): 3,044 to 5,144 s each on 4 vCPUs (AMD EPYC).", "r²SCAN relaxation in our DFT code, 128 runs (164 atoms): 127 to 1,263 s each on 16 vCPUs (AMD EPYC, Intel Xeon).", "HSE06 single point in our DFT code, 4 runs (164 atoms): 567 to 900 s each on 16 vCPUs (AMD EPYC)."]}